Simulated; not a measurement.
{"formula": "Ag2Zn3Al2", "space_group": "C2/m", "property": "orbital make-up of the electronic states", "method": {"name": "r²SCAN, with Löwdin's projections of the states", "program": "our DFT code", "known_error": "In our tests on 61 crystals, our DFT code and VASP agreed within 0.05 eV on a centre and 1 point on a share nine times in ten, but another choice of orbitals often changes a share by 10 to 60% of itself, and typically moves a centre by 0.1 eV, or by 0.3 for an early metal's d and 0.7 for a metal's p."}, "notes": ["Our DFT code projects the states on free atoms' orbitals, made orthogonal by Löwdin's method, and our own script averages over energy, so counts and shares are approximate.", "A shell's centre is the mean energy of the middle 80% of its filled states, over all its element's atoms, and its marks are the means around their 10% and 90% points. Its count includes its share of the bonds, so a formally empty shell has one too.", "In our tests against measurement (in arXiv:1505.05245 and arXiv:2007.11150), r²SCAN put the d states of Zn and Cd 1.6 to 3.2 eV too high.", "Energies are from the Fermi level, and states are counted down to −12 eV, or −17 for Zn 3d and Al 3p. A shell may have gaps between its marks, so its centre is a mean and needn't be a level. Weight in a distant band can pull a mark far out, and the centre too.", "Densities of states are of both spins, and are converged to about 5%, except beside narrow peaks and in dips. Those at the Fermi level are averaged over about 0.1 eV, so beside a steep edge they take in its tail."], "caution": "Some of these results are doubtful; see the notes after them.", "structure": {"cell": {"a": 8.99, "b": 3.002, "c": 8.18, "beta": 83.17}, "sites": [["Ag", "4i", 0.4319, 0, 0.2876], ["Zn", "2a", 0, 0, 0], ["Zn", "4i", 0.2825, 0, 0.8653], ["Al", "4i", 0.1461, 0, 0.4201]], "relaxed_in": "r²SCAN", "starting_structure": "a calculated one from the Alexandria database"}, "values": {"filled_shells": {"Ag 4d": {"electrons_per_atom": 9.8, "centre_eV": -5.9, "lower_mark_eV": -7.1, "upper_mark_eV": -4.7}, "Zn 3d": {"electrons_per_atom": 10.0, "centre_eV": -7.9, "lower_mark_eV": -8.4, "upper_mark_eV": -7.2}, "Al 3p": {"electrons_per_atom": 2.6, "centre_eV": -4.26, "lower_mark_eV": -8.4, "upper_mark_eV": -0.9}}, "states_at_the_fermi_level_per_eV_per_atom": 0.28, "mean_states_per_eV_per_atom_in_ranges_from_the_fermi_level": {"−1.5 to 0 eV": 0.29, "−0.3 to 0 eV": 0.27, "0 to 0.3 eV": 0.31, "0 to 1.5 eV": 0.29}, "shares_at_the_fermi_level_percent": {"Al 3p": 27, "Ag 4d": 6, "Zn 3d": 1, "the rest": 66}, "states_at_the_fermi_level_per_eV_per_atom_of_its_element": {"Ag 4d": 0.061, "Zn 3d": 0.007, "Al 3p": 0.26}}, "ground_state": {"method": "r²SCAN", "program": "our DFT code", "energy_above_hull_meV_per_atom": 61, "magnetic_order": "none"}, "notes_on_the_results": {"notes": ["Within 1.5 eV of the Fermi level the density of states, per eV and atom and averaged over about 0.1 eV, is highest (0.31) at +0.25 eV. Within 1.5 eV of the Fermi level it is lowest (0.26) at −0.30 eV.", "The rest of the states lies in shells that aren't named, such as most elements' outer s, or in no orbital, as between the atoms. At the Fermi level it is so large that the named shells are a poor description. Most metals' empty p shells aren't projected on, so their neighbours' counts and shares take in part of that weight.", "The remaining notes are on the crystal's structure and ground state.", "The crystal's relaxation moved far from the starting structure."]}, "run_times": {"this_property": ["Our DFT code, r²SCAN single point with density of states (7 atoms, 720 k-points, 4,232-point k-mesh for the density of states): 34 s on 16 vCPUs (AMD EPYC)."]}}